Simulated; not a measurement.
{"formula": "Tl3Ce2ScS6", "space_group": "C2/m", "property": "relaxed structure and formation energy", "method": {"name": "r²SCAN+rVV10", "program": "our DFT code", "known_error": "On compounds with a large volume per atom in our tests, it missed measured formation enthalpies by 0.06 eV per atom and volumes by 1.7% on average. Its competing phases and elements may have used any of our builds. Put on one zero, their energies agreed within 0.13 meV per atom in nine of ten, but about one magnetic run in fifty ended in another state."}, "notes": ["A learned potential took the relaxation's first steps, and DFT finished it. No distortion of lower symmetry was looked for, except any that an order of spins or orbitals brings, so the crystal may be unstable against one.", "The values with spin–orbit coupling rest on a further run, with no atom moved and the spins started along c. All the others leave it out. In our tests on six compounds, our DFT code and VASP differed by 0.01 eV per atom on average in the coupling's effect on the formation energy.", "The hull is built from a list of measured and predicted phases of these elements, in the same method. Most of those were relaxed by a learned potential and then loosely by DFT, which in a few left the potential's cell as it was.", "In our tests the cohesive energies of 22 transition metals missed by 0.4 eV per atom on average, and a compound carries its elements' errors in proportion.", "Without spin–orbit coupling, which lowers free atoms of Tl, Pb, Bi and Po, the cohesive energy is too high.", "A label such as Tl1 counts that element's sites, in the structure's order.", "Our list of phases has no other structure of this formula, so none was compared.", "r²SCAN leaves the 4f electron of trivalent Ce at the Fermi level, which can make an insulator a metal. A partly filled 4f shell has several states in r²SCAN, and a calculation can end in one that is up to 0.1 eV per atom above the lowest.", "Beside the open 4f shell of trivalent Ce, Eu or Yb, the gap in r²SCAN+rVV10 usually opens at the 4f levels, and was 4 to 8 times too narrow in our tests on five oxides.", "r²SCAN+rVV10 can choose the wrong magnetic order, or give one to a crystal that really has none.", "The moment on Ce is the spin alone, without the orbital moment, which opposes the spin and is usually larger."], "caution": "Some of these results are doubtful; see the notes after them.", "values": {"formation_energy_eV_per_atom": -1.635, "energy_above_hull_meV_per_atom": 19, "cohesive_energy_eV_per_atom": 4.84, "band_gap_eV": 0.68, "gap_is_direct": false, "least_direct_gap_eV": 0.74, "density_g_per_cm3": 5.94, "volume_Å3_per_atom": 26.34, "magnetic_order": "ferromagnetic", "kind_of_order_is_decided_in_this_method": false, "net_moment_μB_per_formula_unit": 2.0, "formation_energy_with_spin_orbit_eV_per_atom": -1.595, "band_gap_with_spin_orbit_eV": 0.61, "dimensions_of_bonding": 3, "is_polar": false, "nearest_neighbours_Å": {"Sc–S": 2.62, "Ce–S": 2.84, "Tl–S": 3.16}, "neighbours": {"Tl1": "6 S (4 at 3.18 and 2 at 3.31 Å) [TlS₆ octahedron, angles 73 to 107°]", "Tl2": "6 S (2 at 3.16, 2 at 3.18 and 2 at 3.33 Å) [TlS₆ octahedron, angles 73 to 104°]", "Ce": "6 S (4 at 2.84 and 2 at 2.86 Å) [CeS₆ octahedron, angles 80 to 96°]", "Sc": "6 S (4 at 2.62 and 2 at 2.66 Å) [ScS₆ octahedron]", "S1": "1 Sc at 2.66 Å, 2 Ce at 2.86 Å and 3 Tl (2 at 3.16 and 1 at 3.31 Å)", "S2": "1 Sc at 2.62 Å, 2 Ce at 2.84 Å and 3 Tl (2 at 3.18 and 1 at 3.33 Å)"}, "lowest_mixture_of_other_formulas": [{"formula": "TlCeS2", "space_group": "R-3m", "share_of_atoms": 0.667, "formation_energy_eV_per_atom": -1.677, "structure_is_by_analogy": true}, {"formula": "TlScS2", "space_group": "P6_3/mmc", "share_of_atoms": 0.333, "formation_energy_eV_per_atom": -1.608, "structure_is_from": "the Materials Project"}], "energy_above_that_mixture_meV_per_atom": 19}, "structure": {"cell": {"a": 7.041, "b": 12.154, "c": 7.745, "beta": 107.51}, "sites": [["Tl", "2a", 0, 0, 0], ["Tl", "4g", 0, 0.3304, 0], ["Ce", "4h", 0, 0.1664, 0.5], ["Sc", "2d", 0, 0.5, 0.5], ["S", "4i", 0.2578, 0, 0.7057], ["S", "8j", 0.2211, 0.3452, 0.6982]], "relaxed_in": "r²SCAN+rVV10", "before_relaxation": {"source": "a calculated one from the Alexandria database", "space_group": "C2/m", "cell": {"a": 7.037, "b": 12.166, "c": 7.851, "beta": 107.34}, "sites": [["Tl", "2a", 0, 0, 0], ["Tl", "4g", 0, 0.3333, 0], ["Ce", "4h", 0, 0.1666, 0.5], ["Sc", "2d", 0, 0.5, 0.5], ["S", "4i", 0.2524, 0, 0.699], ["S", "8j", 0.2219, 0.3434, 0.695]]}}, "notes_on_the_results": {"notes": ["One compound that might be among its lowest competing phases, Ce₃ScS₆ (structure by analogy, space group Pnnm, with 40 atoms in its primitive cell), went uncalculated, so the energy above the hull may be too low.", "Through its 6 S, each Tl shares edges with 6 Tl, 4 Ce and 2 Sc, and corners with 4 Ce and 2 Sc. Through its 6 S, Ce shares edges with 6 Tl, 3 Ce and 3 Sc, and corners with 6 Tl. Through its 6 S, Sc shares edges with 6 Tl and 6 Ce, and corners with 6 Tl.", "The formation energy is relative to hcp Tl, fcc Ce, hcp Sc (ferromagnetic in r²SCAN+rVV10, unlike the real metal; the moments lower that metal by about 40 meV per Sc atom) and orthorhombic S₈.", "The magnetic order is undecided, since the lowest states are too close to rank with confidence.", "The magnetic order is in doubt, since the runs that ranked the orders may have filled the orbitals differently.", "The band gap is indirect, from the zone-boundary point k = (0, 0, 0.5) to a point near k = (0.6, 0, −0.48). Both edges of the gap belong to the majority spin. The least direct gap within one spin lies at a point near k = (0.54, 0, −0.41). Here k is in the reciprocal axes of the conventional cell."]}, "run_times": {"relaxation_and_ground_state": ["The learned potential PET-MAD, first guess at the structure, which DFT may not use (12 atoms): 10 s on 4 vCPUs (AMD EPYC).", "Our DFT code, r²SCAN+rVV10 single point, 4 runs (12 atoms, spin-polarised): from 1.9 min to 13 min (both of those: 36 k-points, light settings) on 4 vCPUs (Intel Xeon), summing to 28 min.", "Our DFT code, r²SCAN+rVV10 single point, 9 runs (spin-polarised): from 12 s (24 atoms, 20 k-points, light settings) to 15 min (24 atoms, 75 k-points) on 16 vCPUs, summing to 31 min.", "Our DFT code, r²SCAN+rVV10 relaxation, 3 runs (spin-polarised): from 3.2 min (24 atoms, 32 k-points, 4 steps) to 5.0 min (12 atoms, 63 k-points, 9 steps) on 16 vCPUs (Intel Xeon), summing to 13 min.", "Our DFT code, r²SCAN+rVV10 relaxation, 3 runs (spin-polarised): from 6.2 min (12 atoms, 135 k-points, 2 steps) to 7.5 min (24 atoms, 75 k-points, 2 steps) on 32 vCPUs (Intel Xeon), summing to 20 min.", "Our DFT code, r²SCAN+rVV10 single point (12 atoms, 36 k-points, light settings): 21 s on 4 vCPUs (Intel Xeon).", "Our DFT code, r²SCAN+rVV10 single point, 4 runs (24 atoms, spin-polarised, light settings): from 18 s (18 k-points) to 28 s (24 k-points) on 16 vCPUs (Intel Xeon), summing to 1.7 min.", "Our DFT code, r²SCAN+rVV10 relaxation, with its SCF unconverged (12 atoms, 135 k-points, spin-polarised): 4.4 min on 16 vCPUs (Intel Xeon).", "Our DFT code, r²SCAN+rVV10 single point with band energies, 4 runs (12 atoms, spin-polarised): from 3.9 min (36 k-points, bands at 20 k-points) to 8.1 min (135 k-points, bands at 137 k-points) on 16 vCPUs (Intel Xeon), summing to 26 min.", "Our DFT code, r²SCAN+rVV10+SOC single point with band energies (12 atoms, 36 k-points, bands at 20 k-points): 13 min on 16 vCPUs (Intel Xeon).", "Together these used 36 vCPU-hours."]}}